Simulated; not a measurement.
{"formula": "TlCu2RuCl8", "space_group": "P-1", "property": "magnetic ground state among collinear orders", "method": {"name": "r²SCAN+rVV10", "program": "dft", "known_error": "On insulators without a U in our tests, it told rightly whether a magnet has a net moment or is an antiferromagnet in 124 of 135, missed measured ordered moments by 0.4 μB on average, and gave an order to 9 of 22 that really have none. Its competing phases and elements may have used any of our builds. Put on one zero, their energies agreed within 0.13 meV per atom in nine of ten, but about one magnetic run in fifty ended in another state."}, "notes": ["The moments are spins alone, and a site's is that within a sphere whose radius is about 0.4 of its atom's shortest bond. That holds only a third to three quarters of a 4d or 5d ion's spin.", "A label such as Cl2 counts that element's sites, in the structure's order.", "The values with spin–orbit coupling rest on a further run, with no atom moved and the spins started along c. All the others leave it out.", "r²SCAN binds monovalent Cu in halides too weakly against divalent Cu and the metal, by 0.3 to 0.5 eV for each Cu atom in our tests against measurement. So it makes the real CuCl, CuBr and CuI unstable, and halides with less Cu too stable.", "Without a U, the gap in r²SCAN+rVV10 of a compound with moments on an open d shell can be several times too narrow.", "The magnetic orders were compared without spin–orbit coupling, which is strong on Ru, and can change which is lowest."], "caution": "Some of these results are doubtful; see the notes after them.", "values": {"magnetic_order": "antiferromagnetic", "kind_of_order_is_decided_in_this_method": false, "net_moment_μB_per_formula_unit": 0.0, "site_moments_μB": {"Cu": [0.34, -0.34], "Ru": [1.2, -1.2], "Cl2": [0.11, -0.11], "Cl3": [0.05, -0.05], "Cl4": [0.08, -0.08]}, "with_spin_orbit": {"sizes_of_spin_moments_μB": {"Cu": 0.34, "Ru": 1.19}}, "without_it_on_the_same_k_points": {"sizes_of_spin_moments_μB": {"Cu": 0.34, "Ru": 1.2}}, "list_of_orders": [{"order": "the ground state's order (spins opposed in none of the Cu–Cu pairs at 3.11 Å, none of the Cu–Ru pairs at 3.66 Å, none at 4.08 Å and all of the Cu–Cu pairs at 6.41 Å)", "energy_meV_per_magnetic_atom": -4.3}, {"order": "parallel spins", "energy_meV_per_magnetic_atom": 0}, {"order": "spins opposed in none of the Cu–Cu pairs at 3.11 Å, none of the Cu–Ru pairs at 3.66 Å, all at 4.08 Å and all of the Cu–Cu pairs at 6.41 Å", "energy_meV_per_magnetic_atom": 2.4}, {"order": "spins opposed in all of the Cu–Cu pairs at 3.11 Å, none of the Cu–Ru pairs at 3.66 Å, none at 4.08 Å and all of the Cu–Cu pairs at 6.41 Å", "energy_meV_per_magnetic_atom": 16.1}, {"order": "Cu opposed to Ru (spins opposed in none of the Cu–Cu pairs at 3.11 Å, all of the Cu–Ru pairs at 3.66 Å, all at 4.08 Å and none of the Cu–Cu pairs at 6.41 Å)", "energy_meV_per_magnetic_atom": 20}]}, "structure": {"cell": {"a": 5.933, "b": 6.401, "c": 8.026, "alpha": 72.73, "beta": 80.71, "gamma": 84.94}, "sites": [["Tl", "1a", 0, 0, 0], ["Cu", "2i", 0.474, 0.5248, 0.8081], ["Ru", "1g", 0, 0.5, 0.5], ["Cl", "2i", 0.0812, 0.5167, 0.7751], ["Cl", "2i", 0.1638, 0.8301, 0.3664], ["Cl", "2i", 0.3514, 0.3078, 0.4607], ["Cl", "2i", 0.5118, 0.7698, 0.9592]], "relaxed_in": "r²SCAN+rVV10", "starting_structure": "a calculated one from the Alexandria database"}, "ground_state": {"method": "r²SCAN+rVV10", "program": "dft", "energy_above_hull_meV_per_atom": 49}, "notes_on_the_results": {"notes": ["A second start reached a lower form with another magnetic state, so the kind of order isn't decided.", "By their coarse meshes of k-points, the list's energies can be several meV off.", "Started from a learned potential's guess instead, DFT relaxes the crystal into another form, with space group P-1 and 24.06 Å³ per atom, which is 8 meV per atom lower, and which the energy above the hull doesn't count. That form is ferromagnetic, with moments of up to 0.88 μB within atomic spheres.", "Spins are parallel out to 5.94 Å, and opposed in all of the Cu–Cu pairs at 6.40 Å and in all of the Ru–Ru pairs at 6.40 Å. The spins form alternating (010) layers, 6.1 Å apart.", "This is the lowest state found from 25 collinear starts. The list's distances and energies, per Cu or Ru atom, are from rougher runs with fewer k-points, on the structure relaxed from parallel spins. With the two compared states relaxed and with the full k-points, this state lies 6.0 meV per Cu or Ru atom below parallel spins. The list leaves out further states, from +4.4 up."]}}